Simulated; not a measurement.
{"formula": "Sc6Ge2Te3Se", "space_group": "C2/m", "property": "relaxed structure and formation energy", "method": {"name": "r²SCAN", "program": "dft", "known_error": "On compounds other than oxides and halides in our tests, it missed measured formation enthalpies by 0.06 eV per atom and volumes by 1.6% on average. Its competing phases and elements may have used any of our builds. Put on one zero, their energies agreed within 0.13 meV per atom in nine of ten, but about one magnetic run in fifty ended in another state."}, "notes": ["A learned potential took the relaxation's first steps, and DFT finished it. No distortion of lower symmetry was looked for, except any that an order of spins or orbitals brings, so the crystal may be unstable against one.", "The values with spin–orbit coupling rest on a further run, with no atom moved. All the others leave it out.", "The hull is built from a list of measured and predicted phases of these elements, in the same method. Most of those were relaxed by a learned potential and then loosely by DFT, which in a few left the potential's cell as it was.", "In our tests the cohesive energies of 22 transition metals missed by 0.4 eV per atom on average, and a compound carries its elements' errors in proportion.", "The states at the Fermi level are averaged over about 0.1 eV.", "A label such as Sc1 counts that element's sites, in the structure's order.", "Our list of phases has no other structure of this formula, so none was compared."], "values": {"formation_energy_eV_per_atom": -1.34, "energy_above_hull_meV_per_atom": 8, "cohesive_energy_eV_per_atom": 4.78, "band_gap_eV": 0.0, "states_at_fermi_level_per_eV_per_atom": 0.4, "unenhanced_sommerfeld_coefficient_mJ_per_K2_per_mol_of_atoms": 0.95, "density_g_per_cm3": 5.24, "volume_Å3_per_atom": 23.18, "magnetic_order": "none", "formation_energy_with_spin_orbit_eV_per_atom": -1.335, "band_gap_with_spin_orbit_eV": 0.0, "states_at_fermi_level_with_spin_orbit_per_eV_per_atom": 0.4, "dimensions_of_bonding": 3, "is_polar": false, "nearest_neighbours_Å": {"Sc–Ge": 2.66, "Sc–Se": 2.77, "Sc–Te": 2.95}, "neighbours": {"Sc1": "2 Ge at 2.70 Å, 1 Se at 2.81 Å, 3 Te (1 at 2.96 and 2 at 2.99 Å) and 3 Sc (1 at 3.66 and 2 at 3.72 Å)", "Sc2": "3 Ge (1 at 2.72 and 2 at 2.73 Å), 3 Te (1 at 2.99 and 2 at 3.01 Å) and 3 Sc (1 at 3.66 and 2 at 3.70 Å)", "Sc3": "1 Ge at 2.66 Å, 2 Se at 2.77 Å and 3 Te (2 at 2.95 and 1 at 3.01 Å)", "Ge": "6 Sc at 2.66 to 2.73 Å [octahedron, angles 85 to 96°]", "Te1": "6 Sc (4 at 2.95 and 2 at 2.99 Å) [TeSc₆ octahedron, angles 83 to 97°]", "Te2": "6 Sc (1 at 2.96, 2 at 2.99 and 3 at 3.01 Å) [TeSc₆ octahedron, angles 82 to 96°]", "Se": "6 Sc (4 at 2.77 and 2 at 2.81 Å) [SeSc₆ octahedron, angles 84 to 96°]"}, "lowest_mixture_of_other_formulas": [{"formula": "Sc3GeTe2", "space_group": "Fddd", "share_of_atoms": 0.75, "formation_energy_eV_per_atom": -1.263, "structure_is_from": "Alexandria"}, {"formula": "Sc3GeSe2", "space_group": "Immm", "share_of_atoms": 0.25, "formation_energy_eV_per_atom": -1.603, "structure_is_from": "OQMD"}], "energy_above_that_mixture_meV_per_atom": 8}, "structure": {"cell": {"a": 17.662, "b": 4.001, "c": 8.126, "beta": 104.37}, "sites": [["Sc", "4i", 0.164, 0, 0.6085], ["Sc", "4i", 0.1742, 0, 0.0645], ["Sc", "4i", 0.4883, 0, 0.2594], ["Ge", "4i", 0.333, 0, 0.1672], ["Te", "2a", 0, 0, 0], ["Te", "4i", 0.3363, 0, 0.6654], ["Se", "2c", 0, 0, 0.5]], "relaxed_in": "r²SCAN", "before_relaxation": {"source": "a calculated one from the Alexandria database", "space_group": "C2/m", "cell": {"a": 17.69, "b": 4.004, "c": 8.147, "beta": 104.5}, "sites": [["Sc", "4i", 0.1634, 0, 0.6074], ["Sc", "4i", 0.1736, 0, 0.0646], ["Sc", "4i", 0.4887, 0, 0.2612], ["Ge", "4i", 0.3327, 0, 0.167], ["Te", "2a", 0, 0, 0], ["Te", "4i", 0.3361, 0, 0.6657], ["Se", "2c", 0, 0, 0.5]]}}, "notes_on_the_results": {"notes": ["Through its 3 Te and 1 Se, Sc1 shares edges with 5 Sc, and corners with 10 Sc (Sc–Se/Te–Sc 82 to 180°). Through its 3 Te, Sc2 shares edges with 3 Sc, and corners with 9 Sc (Sc–Te–Sc 82 to 180°). Through its 3 Te and 2 Se, Sc3 shares edges with 8 Sc, and corners with 9 Sc (Sc–Se/Te–Sc 83 to 180°). That count leaves out Ge.", "The formation energy is relative to hcp Sc (ferromagnetic in r²SCAN, unlike the real metal; the moments lower that metal by about 40 meV per Sc atom), diamond Ge, trigonal Te and trigonal Se.", "No lower state came from starting with parallel or opposed spins."]}, "run_times": {"relaxation_and_ground_state": ["The learned potential PET-MAD, first guess at the structure, which DFT may not use (12 atoms): 12 s on 4 vCPUs (Intel Xeon).", "r²SCAN single point, 5 runs (12 atoms): from 14 s (135 k-points, light settings) to 24 s (162 k-points, light settings) on 4 vCPUs (AMD EPYC), summing to 99 s.", "r²SCAN single point, 9 runs: from 8 s (12 atoms, 135 k-points, spin-polarised, light settings) to 42 s (24 atoms, 72 k-points, spin-polarised, light settings) on 16 vCPUs (AMD EPYC), summing to 3.0 min.", "r²SCAN relaxation (12 atoms, 135 k-points, 4 steps): 11 s on 16 vCPUs (AMD EPYC).", "r²SCAN single point with band energies (12 atoms, 160 k-points, bands at 225 k-points): 20 s on 16 vCPUs (AMD EPYC).", "r²SCAN single point with density of states (12 atoms, 80 k-points, 640-point k-mesh for the density of states): 15 s on 16 vCPUs (AMD EPYC).", "r²SCAN+SOC single point with density of states (12 atoms, 80 k-points, 640-point k-mesh for the density of states): 75 s on 16 vCPUs (AMD EPYC).", "Together these used 87 vCPU-minutes."]}}